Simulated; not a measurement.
{"formula": "Pd3Au2Sn", "space_group": "Cmmm", "property": "electric field gradients and quadrupole couplings", "method": {"name": "r²SCAN", "program": "our DFT code", "known_error": "These runs use's own PAW data, which differ from the ground state's."}, "notes": ["The gradients are for atoms at rest. Vzz is the tensor's principal value of largest size. A coupling is the size of eQVzz/h, for the isotope's tabulated quadrupole moment Q (Stone, IAEA, INDC(NDS)-0833, 2021). A site's number counts its element's sites in the structure's order.", "Spin–orbit coupling is left out, which can move the gradients at and beside Au and Sn. In our tests it moved some heavy elements' by next to nothing, and Bi's in Bi₂Se₃ by over half."], "caution": "Some of these results are doubtful; see the notes after them.", "values": {"sites": {"Pd1": {"Vzz_1e21_V_per_m2": 4.88, "asymmetry": 0.33, "isotope": "105Pd", "quadrupole_coupling_size_MHz": 77.9, "highest_NQR_line_MHz": 22.9}, "Pd2": {"Vzz_1e21_V_per_m2": -3.56, "asymmetry": 0.45, "isotope": "105Pd", "quadrupole_coupling_size_MHz": 56.8, "highest_NQR_line_MHz": 16.4}, "Au1": {"Vzz_1e21_V_per_m2": 6.74, "asymmetry": 0.17, "Vzz_axis": "along b", "isotope": "197Au", "quadrupole_coupling_size_MHz": 89.2, "highest_NQR_line_MHz": 44.8}, "Au2": {"Vzz_1e21_V_per_m2": -4.06, "asymmetry": 0.99, "isotope": "197Au", "quadrupole_coupling_size_MHz": 53.7, "highest_NQR_line_MHz": 30.9}, "Au3": {"Vzz_1e21_V_per_m2": -5.07, "asymmetry": 0.84, "Vzz_axis": "along b", "isotope": "197Au", "quadrupole_coupling_size_MHz": 67.1, "highest_NQR_line_MHz": 37.2}, "Sn": {"Vzz_1e21_V_per_m2": 2.0, "asymmetry": 0.34}}}, "structure": {"cell": {"a": 4.72, "b": 14.2, "c": 5.972}, "sites": [["Pd", "4k", 0, 0, 0.2516], ["Pd", "8n", 0, 0.3272, 0.2609], ["Au", "2b", 0.5, 0, 0], ["Au", "2c", 0.5, 0, 0.5], ["Au", "4i", 0, 0.1643, 0], ["Sn", "4j", 0, 0.1592, 0.5]], "relaxed_in": "r²SCAN", "starting_structure": "a calculated one from the Alexandria database"}, "ground_state": {"method": "r²SCAN", "program": "our DFT code", "energy_above_hull_meV_per_atom": 32, "magnetic_order": "none"}, "notes_on_the_results": {"notes": ["At Au2, a coarser mesh of k-points changes the gradient by 7%.", "At Au3, a coarser mesh of k-points changes the gradient by 8%.", "By Löwdin's projections in our DFT code, Au1's d orbitals hold 9.78 electrons, and dxy + dx²−y² − (dxz + dyz)/2 − dz² is −0.01, with z along the axis of Vzz; Au2's d orbitals hold 9.74 electrons, and dxy + dx²−y² − (dxz + dyz)/2 − dz² is −0.03, with z along the axis of Vzz; Au3's d orbitals hold 9.74 electrons, and dxy + dx²−y² − (dxz + dyz)/2 − dz² is −0.02, with z along the axis of Vzz. These counts move charge from anions to cations, so they compare only between sites with like neighbours, and to about 0.03 electron. A positive imbalance makes Vzz more positive, but uneven p orbitals, which aren't counted, often outweigh it.", "The gradient at Pd1 and Pd2 is what is left of large parts that cancel. In our repeats of gradients over 0.3 × 10²¹ V/m² that passed our other checks, our DFT code's and VASP's sizes differed by over a quarter at 3 of 36 sites of Pd.", "The gradient at Au1, Au2 and Au3 is less sure than the known error says. Those of linear gold(I) were 11 to 38% too small, and those of square-planar gold(III) up to 1.9 mm/s off, most of all where the measured one is near zero.", "At Pd1, Pd2 and Sn, a coarser mesh of k-points may change the gradient by up to a quarter, or by 0.04 × 10²¹ V/m² where it is small.", "Where the asymmetry is near 1, Vzz's sign and axis say little."]}, "run_times": {"this_property": ["Our DFT code, r²SCAN single point with electric field gradients (12 atoms, 1,050 k-points): 2.1 min on 4 vCPUs (Intel Xeon).", "Our DFT code, r²SCAN single point with electric field gradients on a coarser k-mesh as a check (12 atoms, 480 k-points): 67 s on 4 vCPUs (Intel Xeon).", "Our DFT code, r²SCAN single point (12 atoms, 480 k-points): 16 s on 16 vCPUs (AMD EPYC).", "Together these used 17 vCPU-minutes."]}}